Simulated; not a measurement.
{"formula": "KIn(SeO3)2", "space_group": "Pnma", "property": "electric field gradients and quadrupole couplings", "method": {"name": "r²SCAN", "program": "dft", "known_error": "In our tests on 74 crystals, 83 quadrupole couplings of various elements lay typically 10% from the measured ones, and within 25% four times in five, though small ones can be far off."}, "notes": ["The gradients are for atoms at rest. Vzz is the tensor's principal value of largest size. A coupling is the size of eQVzz/h, for the isotope's tabulated quadrupole moment Q (Stone, IAEA, INDC(NDS)-0833, 2021). A site's number counts its element's sites in the structure's order.", "Spin–orbit coupling is left out, which can move the gradients at and beside In. In our tests it moved some heavy elements' by next to nothing, and Bi's in Bi₂Se₃ by over half.", "The remaining notes are on the crystal's structure and ground state.", "The gap in r²SCAN is typically 20 to 30% too narrow, by our tests."], "values": {"sites": {"K": {"Vzz_1e21_V_per_m2": 1.95, "asymmetry": 0.06, "isotope": "39K", "quadrupole_coupling_size_MHz": 2.84, "highest_NQR_line_MHz": 1.42}, "In": {"Vzz_1e21_V_per_m2": -1.59, "asymmetry": 0.35, "Vzz_axis": "towards a neighbouring O", "isotope": "115In", "quadrupole_coupling_size_MHz": 29.6, "highest_NQR_line_MHz": 4.89}, "Se1": {"Vzz_1e21_V_per_m2": -33.6, "asymmetry": 0.01}, "Se2": {"Vzz_1e21_V_per_m2": -35.5, "asymmetry": 0.02}, "O1": {"Vzz_1e21_V_per_m2": 14.2, "asymmetry": 0.22, "isotope": "17O", "quadrupole_coupling_size_MHz": 8.82, "highest_NQR_line_MHz": 2.62}, "O2": {"Vzz_1e21_V_per_m2": 13.8, "asymmetry": 0.45, "isotope": "17O", "quadrupole_coupling_size_MHz": 8.55, "highest_NQR_line_MHz": 2.47}, "O3": {"Vzz_1e21_V_per_m2": 14.4, "asymmetry": 0.24, "isotope": "17O", "quadrupole_coupling_size_MHz": 8.91, "highest_NQR_line_MHz": 2.64}, "O4": {"Vzz_1e21_V_per_m2": 14.5, "asymmetry": 0.19, "isotope": "17O", "quadrupole_coupling_size_MHz": 8.95, "highest_NQR_line_MHz": 2.67}}}, "structure": {"cell": {"a": 13.27, "b": 5.579, "c": 8.393}, "sites": [["K", "4c", 0.1232, 0.25, 0.007], ["In", "4c", 0.3994, 0.25, 0.1918], ["Se", "4c", 0.2073, 0.25, 0.4856], ["Se", "4c", 0.4379, 0.25, 0.7916], ["O", "4c", 0.331, 0.25, 0.4279], ["O", "4c", 0.4863, 0.25, 0.9779], ["O", "8d", 0.0006, 0.5143, 0.2064], ["O", "8d", 0.2111, 0.0128, 0.6136]], "relaxed_in": "r²SCAN", "starting_structure": "a measured one from the Crystallography Open Database"}, "ground_state": {"method": "r²SCAN", "program": "dft", "energy_above_hull_meV_per_atom": 0, "magnetic_order": "none"}, "notes_on_the_results": {"notes": ["By Löwdin's projections, In's p orbital along the axis of Vzz holds 0.40 electrons, and the two across it 0.41 each on average. These counts move charge from anions to cations, so they compare only between sites with like neighbours, and to about 0.03 electron. In our tests an imbalance of under 0.2 electron followed the gradient poorly."]}, "run_times": {"this_property": ["r²SCAN single point with electric field gradients (40 atoms, 60 k-points): 24 s on 16 vCPUs (AMD EPYC).", "r²SCAN single point (40 atoms, 60 k-points): 28 s on 16 vCPUs (AMD EPYC).", "Together these used 14 vCPU-minutes."]}}